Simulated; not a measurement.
{"formula": "NiP3O9", "space_group": "P-1", "property": "refractive index and optical absorption", "method": {"name": "r²SCAN+U by independent particles, moved to HSE06's gap, without excitons, local fields, phonons or spin–orbit coupling", "program": "dft", "known_error": "We have no test on magnets, and in our tests on 54 other crystals with direct gaps over 1.2 eV, it missed the refractive index measured below the gap by 3% on average."}, "notes": ["The onsets share the error of HSE06's gap. In our tests on 44 magnetic insulators of 3d metals, HSE06 missed the measured gap, mostly an edge of absorption, by 0.7 eV on average, and was usually too wide.", "The remaining notes are on the crystal's structure and ground state.", "In our tests on oxides, the gap in r²SCAN with a U missed measured ones by 0.5 eV on average, and was about as often too wide as too narrow.", "r²SCAN+U can choose the wrong magnetic order, or give one to a crystal that really has none."], "caution": "Some of these results are doubtful; see the notes after them.", "structure": {"cell": {"a": 6.522, "b": 6.855, "c": 7.343, "alpha": 103.1, "beta": 93.01, "gamma": 94.6}, "sites": [["Ni", "2i", 0.1472, 0.093, 0.3631], ["P", "2i", 0.142, 0.2191, 0.9616], ["P", "2i", 0.3164, 0.475, 0.7299], ["P", "2i", 0.3378, 0.9064, 0.7079], ["O", "2i", 0.0538, 0.8468, 0.1566], ["O", "2i", 0.1411, 0.2633, 0.1687], ["O", "2i", 0.1631, 0.9185, 0.5692], ["O", "2i", 0.1915, 0.3533, 0.5595], ["O", "2i", 0.2467, 0.4243, 0.917], ["O", "2i", 0.2864, 0.7036, 0.7782], ["O", "2i", 0.3155, 0.0678, 0.8982], ["O", "2i", 0.4626, 0.5665, 0.3063], ["O", "2i", 0.4486, 0.0779, 0.3431]], "relaxed_in": "r²SCAN+U (U = 2.4 eV on Ni)", "starting_structure": "a calculated one from the Alexandria database"}, "values": {"refractive_index_at_long_wavelengths": 1.89, "electronic_permittivity": 3.63, "refractive_index_at_589_nm": 1.21, "refractive_index_at_589_nm_by_polarisation": {"at 47° from b": 0.32, "at 31° from c": 1.55, "at 35° from a": 1.76}, "birefringence_at_long_wavelengths": 0.608, "birefringence_at_589_nm": 1.438, "abbe_number": null, "onset_of_direct_absorption_at_1_per_μm_eV": 1.58, "onset_above_band_gap_eV": 0.01, "onset_of_direct_absorption_at_10_per_μm_eV": 1.61, "direct_absorption_at_589_nm_per_μm": 5.8, "efficiency_of_an_ideal_solar_cell_0.5_μm_thick_by_direct_absorption_percent": 30.6}, "ground_state": {"method": "r²SCAN+U", "program": "dft", "energy_above_hull_meV_per_atom": 99, "magnetic_order": "antiferromagnetic"}, "notes_on_the_results": {"notes": ["Every transition is moved up by 0.94 eV, which makes the least direct gap 1.58 eV, as in HSE06. That is also its band gap, to within 0.02 eV.", "The transition across r²SCAN+U's least direct gap is weak: its Kane energy 2|p|²/m is 0.06 eV, as a mean over polarisations. That is summed over the 2 transitions within about 0.03 eV of the lowest. No transition at that point up to 3.0 eV higher has a mean Kane energy of 1 eV. But absorption is strong just above that gap, so the transition across the least direct gap doesn't describe the edge.", "The polarisations' onsets lie close together: their spread, from where one reaches 1 per μm to where all do, is 0.05 eV.", "Up to 9 eV, the mean ε₂, smoothed by 0.1 eV, has 5 peaks, of which the lowest in energy and the most prominent are 6.0 at 1.7 eV, 0.91 at 2.8 eV, 0.39 at 4.3 eV and 0.50 at 6.8 eV.", "Light of 589 nm lies above the direct gap, so the index there is the real part of a complex one, which we haven't tested and which can change fast with the wavelength. The mean index rises by 0.2793 from 656 to 486 nm, for an Abbe number of 0.8, which doesn't count, since the crystal absorbs at or near those wavelengths.", "The mean indices, the absorption, its onsets and the efficiency are from n and k averaged over the three principal polarisations, whose permittivities are the eigenvalues of the complex tensor. The electronic permittivity is the mean of those eigenvalues in the static limit, and so needn't be the mean index squared. At 589 nm the three polarisations have indices of 0.32, 1.56 and 1.75, and coefficients 4πk/λ of 15, 0.87 and 1.4 per μm. Where the polarisations differ much, a real film or powder can be far from their mean, depending on its grains' size and orientation. Strong transitions at lower photon energies push at least one polarisation's ε₁ near or below zero there. Local fields and those transitions' lifetimes would move and weaken that resonance, so the values at this wavelength are only rough.", "Sunlight (AM1.5G) offers 26.5 mA/cm² above the band gap of 1.57 eV, of which a film 500 nm thick on a mirror, with no reflection at its front, absorbs 26.2. With only the radiative loss of a perfect absorber with that gap, a film's efficiency would be 30.6%. That is as uncertain as the absorption near the edge.", "The shift exceeds the gap that it corrects, so the strength of the absorption near the edge is uncertain. Where that absorption is strong, the index is uncertain too, even at long wavelengths. In a magnet one shift for all transitions is crude, and those within an ion's own shell, which colour many such crystals, are missing.", "The remaining notes are on the crystal's structure and ground state.", "Another structure of this formula, one from the Materials Project in space group P1, lies 37 meV per atom below the crystal."]}, "run_times": {"this_property": ["HSE06 single point with band energies (52 atoms, 12 k-points, bands at 6 k-points, spin-polarised): 96 s on 32 vCPUs (Intel Xeon).", "r²SCAN+U single point with independent-particle optics (52 atoms, 80 k-points, 336 bands, k·p interpolation between the k-points, spin-polarised): 9.2 min on 16 vCPUs (Intel Xeon).", "r²SCAN+U single point with independent-particle optics (52 atoms, 80 k-points, 1 k-point for the optics, 85 empty bands, spin-polarised): 6.9 min on 16 vCPUs (Intel Xeon).", "Together these used 5.2 vCPU-hours."]}}